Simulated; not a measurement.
{"formula": "Cs2Li3I5", "space_group": "C2/m", "property": "band gap", "method": {"name": "HSE06, without phonons or spin–orbit coupling, but for the values that name the coupling", "program": "dft", "known_error": "In our tests on ten ionic halides to which it gave 4 to 6 eV, HSE06 was 1.1 to 2.6 eV narrower than the measured band gap."}, "notes": ["The change that spin–orbit coupling makes to the gap is from HSE06 made self-consistent with it."], "structure": {"cell": {"a": 16.652, "b": 4.653, "c": 10.834, "beta": 115.58}, "sites": [["Cs", "4i", 0.1841, 0, 0.7256], ["Li", "2a", 0, 0, 0], ["Li", "4i", 0.4489, 0, 0.7071], ["I", "2d", 0, 0.5, 0.5], ["I", "4i", 0.1418, 0, 0.3079], ["I", "4i", 0.3972, 0, 0.0588]], "relaxed_in": "r²SCAN+rVV10", "starting_structure": "a calculated one from the Materials Project"}, "values": {"band_gap_eV": 4.96, "gap_type": "direct", "valence_top_at": "Γ", "conduction_bottom_at": "Γ", "least_direct_gap_eV": 4.96, "band_gap_with_spin_orbit_eV": 4.67, "least_direct_gap_with_spin_orbit_eV": 4.67}, "ground_state": {"method": "r²SCAN+rVV10", "program": "dft", "energy_above_hull_meV_per_atom": 0, "band_gap_eV": 4.55, "band_gap_with_spin_orbit_eV": 4.29, "magnetic_order": "none"}, "run_times": {"this_property": ["HSE06 single point with band energies (10 atoms, 16 k-points, bands at 3 k-points): 15 s on 16 vCPUs (AMD EPYC).", "HSE06 single point (10 atoms, 16 k-points): 10 s on 16 vCPUs (AMD EPYC).", "HSE06+SOC single point (10 atoms, 16 k-points): 50 s on 16 vCPUs (AMD EPYC).", "Together these used 20 vCPU-minutes."]}}